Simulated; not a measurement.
{"formula": "KSr2RuO5", "space_group": "Immm", "property": "magnetic ground state among collinear orders", "method": {"name": "r²SCAN", "program": "dft", "known_error": "On insulators without a U in our tests, it told rightly whether a magnet has a net moment or is an antiferromagnet in 124 of 135, missed measured ordered moments by 0.4 μB on average, and gave an order to 9 of 22 that really have none. Its competing phases and elements may have used any of our builds. Put on one zero, their energies agreed within 0.13 meV per atom in nine of ten, but about one magnetic run in fifty ended in another state."}, "notes": ["The moments are spins alone, and a site's is that within a sphere whose radius is about 0.4 of its atom's shortest bond. That holds only a third to three quarters of a 4d or 5d ion's spin.", "A label such as O2 counts that element's sites, in the structure's order."], "caution": "Some of these results are doubtful; see the notes after them.", "values": {"magnetic_order": "antiferromagnetic", "kind_of_order_is_decided_in_this_method": true, "net_moment_μB_per_formula_unit": 0.0, "site_moments_μB": {"Ru": [1.47, -1.47], "O2": [0.12, -0.12]}, "list_of_orders": [{"order": "the ground state's order (spins opposed in all of the Ru–Ru pairs at 3.93 Å, all at 6.13 Å and half at 6.75 Å)", "energy_meV_per_magnetic_atom": -74}, {"order": "spins opposed in all of the Ru–Ru pairs at 3.93 Å, half at 6.13 Å and half at 6.75 Å", "energy_meV_per_magnetic_atom": -72}, {"order": "spins opposed in all of the Ru–Ru pairs at 3.93 Å, none at 6.13 Å and half at 6.75 Å", "energy_meV_per_magnetic_atom": -70}, {"order": "spins opposed in none of the Ru–Ru pairs at 3.93 Å, all at 6.13 Å and half at 6.75 Å", "energy_meV_per_magnetic_atom": -3.9}, {"order": "parallel spins", "energy_meV_per_magnetic_atom": 0}]}, "structure": {"cell": {"a": 3.882, "b": 6.127, "c": 11.411}, "sites": [["K", "2a", 0, 0, 0], ["Sr", "4j", 0.5, 0, 0.2796], ["Ru", "2c", 0.5, 0.5, 0], ["O", "2d", 0.5, 0, 0.5], ["O", "8l", 0, 0.2182, 0.3728]], "relaxed_in": "r²SCAN", "starting_structure": "a calculated one from the Alexandria database"}, "ground_state": {"method": "r²SCAN", "program": "dft", "energy_above_hull_meV_per_atom": 0}, "notes_on_the_results": {"notes": ["By their coarse meshes of k-points, the list's energies can be several meV off.", "Spins are opposed in all of the Ru–Ru pairs at 3.88 Å. The spins form alternating (110) layers, 3.3 Å apart. The pairs that O bridges at over 140° are Ru–O–Ru at 3.88 Å (180°), all opposed.", "This is the lowest state found from seven collinear starts. The list's distances and energies, per Ru, are from rougher runs with fewer k-points, on the structure relaxed from parallel spins. With the two compared states relaxed and with the full k-points, this state lies 84 meV per Ru below parallel spins. The list leaves out further states, from 0.0 up.", "Without a U, the gap in r²SCAN of a compound with moments on an open d shell can be several times too narrow.", "The ground state leaves out spin–orbit coupling, which is strong on Ru, and can change or remove the moments, and with them the order and any gap."]}}